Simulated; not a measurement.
{"formula": "BaGa2SiO6", "space_group": "C2/c", "property": "phonon spectrum", "method": {"name": "harmonic phonons by finite displacements in r²SCAN", "program": "The DFT code for the forces and phonopy 4.13 for the interpolation, with our own scripts for the force constants and sums", "known_error": "In our tests of r²SCAN on insulators without moments, the highest optical frequency at Γ, without any longitudinal shift, was typically 1.3% from the measured one (91 crystals) and the entropy at 298 K 1.2% (62), with nine in ten within about 6 and 4%, but one soft polar mode was 30% too low."}, "notes": ["The force constants are from frozen waves at 6 distinct wavevectors, on a superlattice that is at least 13 Å across.", "The LO–TO splitting is from Born charges and ε∞ found by perturbation theory with r²SCAN.", "The optical frequencies at Γ are without the shift of the longitudinal modes.", "The sums over the modes are given whether or not the crystal survives to each temperature, and leave out anharmonicity and thermal expansion.", "An instability between the calculated wavevectors could be missed, as could a weak one to a uniform strain.", "The Debye temperature is that of a Debye spectrum with the same mean frequency, and can lie far from the usual one, which rests on the sound waves.", "The dispersion's lines are in the reciprocal axes of the conventional cell, and run from Γ up to the wave that doubles the primitive cell. A point with * is interpolated, which is least sure for the lowest branches, and can make a real mode imaginary. At ζ = 0 the longitudinal modes have their shift for that direction.", "Wavevectors q are in the reciprocal axes of the conventional cell.", "The remaining notes are on the crystal's structure and ground state.", "The gap in r²SCAN is typically 20 to 30% too narrow, by our tests."], "caution": "Some of these results are doubtful; see the notes after them.", "structure": {"cell": {"a": 11.17, "b": 9.507, "c": 6.529, "beta": 122.03}, "sites": [["Ba", "4e", 0, 0.1897, 0.25], ["Ga", "8f", 0.2061, 0.44, 0.1369], ["Si", "4e", 0, 0.8074, 0.25], ["O", "8f", 0.0979, 0.2829, 0.9912], ["O", "8f", 0.1001, 0.0936, 0.6992], ["O", "8f", 0.1808, 0.4384, 0.3984]], "relaxed_in": "r²SCAN", "starting_structure": "a calculated one from the Alexandria database"}, "values": {"has_imaginary_modes": null, "highest_frequency_cm-1": 1092, "optical_frequencies_at_gamma_cm-1": [18, 64, 69, 72, 81, 101, 101, 103, 125, 139, 140, 167, 177, 189, 212, 214, 218, 222, 236, 237, 247, 252, 254, 263, 276, 280, 310, 315, 318, 342, 358, 415, 417, 422, 425, 438, 454, 458, 476, 491, 496, 529, 578, 613, 634, 692, 696, 696, 698, 932, 949, 954, 954, 996, 1009, 1038, 1047], "highest_longitudinal_frequency_at_gamma_cm-1": 1092, "frequencies_at_zone_boundary_cm-1": {"q = (1, 0, 0)": [13, 57, 63, 64, 68, 71, 94, 101, 101, 104, 104, 139, 140, 154, 168, 171, 171, 174, 193, 213, 236, 239, 240, 247, 252, 260, 277, 280, 288, 312, 313, 321, 343, 383, 414, 414, 432, 436, 454, 456, 461, 490, 490, 491, 551, 568, 616, 620, 696, 698, 699, 722, 939, 949, 954, 963, 988, 1039, 1047, 1064], "q = (1/2, 1/2, 0)": [39, 47, 61, 64, 70, 73, 78, 88, 96, 96, 112, 123, 146, 146, 163, 170, 181, 189, 210, 219, 222, 233, 246, 249, 257, 257, 277, 286, 286, 305, 313, 316, 355, 361, 419, 422, 422, 428, 456, 462, 469, 484, 489, 493, 538, 570, 619, 628, 697, 697, 703, 707, 939, 941, 958, 968, 1007, 1031, 1037, 1063], "q = (1, 0, 1/2)": [41, 41, 71, 71, 84, 84, 100, 100, 132, 132, 142, 142, 145, 145, 171, 171, 184, 184, 200, 200, 228, 228, 245, 245, 256, 256, 272, 272, 291, 291, 318, 318, 381, 381, 400, 400, 419, 419, 440, 440, 465, 465, 496, 496, 546, 546, 651, 651, 704, 704, 711, 711, 940, 940, 971, 971, 1008, 1008, 1046, 1046], "q = (1/2, 1/2, 1/2)": [42, 58, 62, 64, 67, 85, 101, 112, 130, 134, 138, 148, 159, 159, 164, 165, 181, 191, 194, 203, 222, 222, 240, 240, 252, 257, 270, 275, 288, 307, 314, 336, 375, 376, 392, 401, 419, 429, 441, 445, 454, 457, 492, 500, 544, 563, 642, 652, 702, 703, 705, 734, 935, 948, 954, 960, 992, 1024, 1048, 1062], "q = (0, 0, 1/2)": [48, 48, 63, 63, 84, 84, 109, 109, 116, 116, 150, 150, 158, 158, 177, 177, 187, 187, 196, 196, 223, 223, 233, 233, 244, 244, 279, 279, 308, 308, 327, 327, 370, 370, 390, 390, 425, 425, 443, 443, 463, 463, 493, 493, 556, 556, 643, 643, 702, 702, 724, 724, 940, 940, 954, 954, 1011, 1011, 1059, 1059]}, "dispersion_cm-1": {"(ζ, 0, 0)": {"ζ = 0": [0, 0, 0, 18, 69, 72, 81, 87, 101, 101, 104, 125, 139, 140, 167, 177, 189, 214, 218, 222, 226, 236, 237, 247, 254, 256, 263, 276, 296, 310, 315, 318, 358, 362, 415, 417, 422, 425, 454, 458, 476, 478, 496, 505, 529, 578, 615, 634, 692, 695, 697, 698, 932, 949, 954, 996, 1008, 1009, 1038, 1070], "ζ = 1/2*": [41, 43, 55, 65, 77, 81, 86, 90, 96, 102, 102, 122, 133, 145, 157, 174, 188, 193, 202, 213, 229, 233, 240, 246, 260, 273, 276, 281, 288, 307, 311, 315, 350, 373, 413, 419, 423, 429, 455, 462, 480, 484, 490, 490, 539, 571, 618, 625, 694, 697, 698, 706, 940, 941, 956, 981, 1000, 1028, 1039, 1068], "ζ = 1": [13, 57, 63, 64, 68, 71, 94, 101, 101, 104, 104, 139, 140, 154, 168, 171, 171, 174, 193, 213, 236, 239, 240, 247, 252, 260, 277, 280, 288, 312, 313, 321, 343, 383, 414, 414, 432, 436, 454, 456, 461, 490, 490, 491, 551, 568, 616, 620, 696, 698, 699, 722, 939, 949, 954, 963, 988, 1039, 1047, 1064]}, "(0, ζ, 0)": {"ζ = 0": [0, 0, 0, 18, 64, 69, 72, 81, 101, 103, 116, 125, 139, 139, 167, 177, 192, 212, 214, 218, 222, 237, 242, 247, 253, 263, 270, 276, 280, 310, 315, 337, 342, 358, 417, 421, 422, 438, 444, 454, 458, 487, 491, 496, 533, 578, 613, 634, 695, 697, 698, 730, 932, 953, 954, 954, 996, 1038, 1047, 1057], "ζ = 1/2*": [22, 34, 52, 67, 70, 74, 80, 80, 94, 99, 105, 127, 141, 151, 160, 168, 192, 195, 213, 213, 231, 234, 241, 241, 256, 262, 273, 280, 286, 308, 311, 330, 343, 368, 415, 419, 428, 436, 443, 458, 472, 480, 490, 493, 539, 577, 611, 628, 696, 697, 698, 727, 935, 950, 954, 961, 993, 1037, 1051, 1055], "ζ = 1": [13, 57, 63, 64, 68, 71, 94, 101, 101, 104, 104, 139, 140, 154, 168, 171, 171, 174, 193, 213, 236, 239, 240, 247, 252, 260, 277, 280, 288, 312, 313, 321, 343, 383, 414, 414, 432, 436, 454, 456, 461, 490, 490, 491, 551, 568, 616, 620, 696, 698, 699, 722, 939, 949, 954, 963, 988, 1039, 1047, 1064]}, "(0, 0, ζ)": {"ζ = 0": [0, 0, 0, 18, 69, 72, 73, 81, 101, 101, 104, 125, 139, 139, 167, 177, 189, 214, 216, 218, 223, 236, 237, 247, 254, 255, 263, 276, 310, 315, 318, 318, 358, 358, 415, 417, 422, 425, 444, 454, 458, 476, 496, 496, 529, 578, 631, 634, 692, 695, 697, 753, 932, 949, 954, 958, 996, 1009, 1038, 1092], "ζ = 1/4*": [44, 44, 47, 63, 66, 78, 94, 104, 109, 116, 121, 127, 141, 149, 155, 177, 188, 199, 209, 218, 218, 231, 235, 236, 250, 256, 272, 280, 306, 313, 322, 328, 353, 370, 400, 408, 420, 430, 443, 452, 458, 465, 493, 499, 537, 572, 637, 639, 697, 700, 704, 745, 935, 946, 955, 955, 1003, 1012, 1042, 1082], "ζ = 1/2": [48, 48, 63, 63, 84, 84, 109, 109, 116, 116, 150, 150, 158, 158, 177, 177, 187, 187, 196, 196, 223, 223, 233, 233, 244, 244, 279, 279, 308, 308, 327, 327, 370, 370, 390, 390, 425, 425, 443, 443, 463, 463, 493, 493, 556, 556, 643, 643, 702, 702, 724, 724, 940, 940, 954, 954, 1011, 1011, 1059, 1059]}}, "density_of_states": {"bin_width_cm-1": 100, "percent_of_modes": [13, 18, 18, 9, 16, 3, 6, 4, 0, 8, 6]}, "mean_frequency_cm-1": 401, "mean_frequency_by_element_cm-1": {"Ba": 103, "Ga": 248, "Si": 608, "O": 467}, "debye_temperature_of_the_mean_frequency_K": 769, "widest_gap_cm-1": 165, "branch_groups": [{"branches": 44, "range_cm-1": [0, 505], "kinetic_energy_percent": {"O": 55, "Ga": 26, "Ba": 14}}, {"branches": 2, "range_cm-1": [529, 578], "kinetic_energy_percent": {"O": 62, "Si": 30}}, {"branches": 2, "range_cm-1": [611, 653], "kinetic_energy_percent": {"O": 61, "Si": 32}}, {"branches": 4, "range_cm-1": [692, 767], "kinetic_energy_percent": {"O": 90}}, {"branches": 8, "range_cm-1": [932, 1092], "kinetic_energy_percent": {"O": 74, "Si": 25}}], "zero_point_energy_meV_per_atom": 74.6, "vibrational_free_energy_meV_per_atom": {"50 K": 74, "100 K": 72, "200 K": 61, "298 K": 44, "600 K": -46, "1000 K": -217}, "vibrational_entropy_J_per_K_mol_atoms": {"50 K": 2.1, "100 K": 6.2, "200 K": 14.2, "298 K": 20.7, "600 K": 35.1, "1000 K": 47.0}, "isochoric_heat_capacity_J_per_K_mol_atoms": {"50 K": 3.8, "100 K": 8.4, "200 K": 14.6, "298 K": 18.1, "600 K": 22.5, "1000 K": 23.9}, "isochoric_specific_heat_at_298_K_J_per_g_K": 0.451, "mean_on_site_force_constant_N_per_m": {"Ba": 125, "Ga": 351, "Si": 777, "O": 286}, "rms_displacement_along_one_axis_at_298_K_Å": null, "rms_displacement_along_one_axis_at_0_K_Å": null, "rms_displacement_by_axis_at_298_K_Å": null}, "ground_state": {"method": "r²SCAN", "program": "dft", "energy_above_hull_meV_per_atom": 75, "magnetic_order": "none"}, "notes_on_the_results": {"notes": ["The zone's boundary is listed only where a wave doubles the cell. The softest mode there has 46% of its kinetic energy on Ba, 39% on O and 11% on Ga. O moves furthest.", "A mode at Γ or on the zone's boundary is too soft, beside the calculation's noise, to be sure of its frequency or that it's real, so the displacements are unsettled and may be far off, and the sums at 50 to 200 K are less sure than the rest."]}, "run_times": {"this_property": ["r²SCAN single point, 35 runs (20 atoms, 32 k-points): 13 to 47 s each on 4 vCPUs, summing to 16 min.", "r²SCAN single point, 107 runs (40 atoms, 16 k-points): 7 to 51 s each on 16 vCPUs, summing to 38 min.", "r²SCAN DFPT permittivity and Born charges with their ground state (20 atoms, 32 k-points, further k-points of its own for the field's response): 11 s on 16 vCPUs (AMD EPYC).", "phonopy, phonon spectrum and thermal properties from given force constants (20 atoms): 6 s on 4 vCPUs (AMD EPYC).", "phonopy, phonon density of states from given force constants (20 atoms): 3 s on 4 vCPUs (AMD EPYC).", "phonopy, phonon dispersion from given force constants (20 atoms): 2 s on 4 vCPUs (AMD EPYC).", "Together these used 11 vCPU-hours."]}}